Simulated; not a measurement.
{"formula": "SrPtP", "space_group": "Pmc2_1", "property": "electric field gradients and quadrupole couplings", "method": {"name": "r²SCAN", "program": "dft", "known_error": "In our tests on 74 crystals, 83 quadrupole couplings of various elements lay typically 10% from the measured ones, and within 25% four times in five, though small ones can be far off."}, "notes": ["The gradients are for atoms at rest. Vzz is the tensor's principal value of largest size. A coupling is the size of eQVzz/h, for the isotope's tabulated quadrupole moment Q (Stone, IAEA, INDC(NDS)-0833, 2021). A site's number counts its element's sites in the structure's order.", "Spin–orbit coupling is left out, which can move the gradients at and beside Pt. In our tests it moved some heavy elements' by next to nothing, and Bi's in Bi₂Se₃ by over half.", "The remaining notes are on the crystal's structure and ground state.", "With spin–orbit coupling a gap in r²SCAN is usually too narrow, so it needn't be nearer the real one than the gap without."], "caution": "Some of these results are doubtful; see the notes after them.", "values": {"sites": {"Sr1": {"Vzz_1e21_V_per_m2": -8.72, "asymmetry": 0.15, "Vzz_axis": "along a", "isotope": "87Sr", "quadrupole_coupling_size_MHz": 64.3, "highest_NQR_line_MHz": 10.7}, "Sr2": {"Vzz_1e21_V_per_m2": -3.63, "asymmetry": 0.68, "Vzz_axis": "along a", "isotope": "87Sr", "quadrupole_coupling_size_MHz": 26.8, "highest_NQR_line_MHz": 4.29}, "Pt1": {"Vzz_1e21_V_per_m2": null}, "Pt2": {"Vzz_1e21_V_per_m2": null}, "P1": {"Vzz_1e21_V_per_m2": -5.92, "asymmetry": 0.23}, "P2": {"Vzz_1e21_V_per_m2": -4.92, "asymmetry": 0.54}}}, "structure": {"cell": {"a": 4.645, "b": 8.42, "c": 6.683}, "sites": [["Sr", "2a", 0, 0.0948, 0], ["Sr", "2a", 0, 0.3735, 0.4457], ["Pt", "2b", 0.5, 0.157, 0.6904], ["Pt", "2b", 0.5, 0.3372, 0.0748], ["P", "2b", 0.5, 0.1183, 0.3229], ["P", "2b", 0.5, 0.4248, 0.7504]], "relaxed_in": "r²SCAN", "starting_structure": "a calculated one from the Alexandria database"}, "ground_state": {"method": "r²SCAN", "program": "dft", "energy_above_hull_meV_per_atom": 18, "magnetic_order": "none"}, "notes_on_the_results": {"notes": ["In 10²¹ V/m², Vzz comes out as +27.1 (asymmetry 0.59) at Pt1 and +21.8 (asymmetry 0.67) at Pt2. That isn't given as a value, since it's what is left of large parts that cancel, on which our codes have disagreed.", "The remaining notes are on the crystal's structure and ground state.", "The crystal lies 18 meV per atom above another structure of this formula, one built by analogy with a form of BaPtP, in space group P2_13.", "In r²SCAN, a gap as narrow as this crystal's is often half the real one, or less."]}, "run_times": {"this_property": ["r²SCAN single point with electric field gradients (12 atoms, 144 k-points): 42 s on 4 vCPUs (Intel Xeon)."]}}